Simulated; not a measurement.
{"reaction": "[Hf(OH)₂(H₂O)₆]²⁺ + HSO₄⁻ + H⁺ ⇌ [Hf(SO₄)(H₂O)₇]²⁺ + H₂O", "what": "Exchange of hydroxide, oxide or water for HSO₄⁻, and a proton, to give Hf(IV) with 1 × sulfate, at a net charge of +2", "ligand": {"name": "sulfate", "as_a_neutral_molecule": "H₂SO₄", "SMILES_without_its_movable_protons,_and_with_its_donors_numbered": "[O-:1]S([O-:2])(=[O:3])=[O:4]"}, "about": "An equilibrium in water at 25 °C and infinite dilution, of the sort that decides what wet etches, cleans and polishes dissolve and keep in solution. A complex here has one central atom, and is given in its lowest form found, with whatever number of bound waters that has. Ions and ligands are crossed to fill series, so many of these species would really precipitate, polymerise or react further, or form too slowly to be seen, and none of that is considered.", "series": ["Exchange of hydroxide, oxide or water for HSO₄⁻, and a proton, to give M(IV) with 1 × sulfate, at a net charge of +2", "Exchange of hydroxide, oxide or water for L, with a charge of −1, and a proton, to give Hf(IV) with 1 × L, at a net charge of +2", "Exchange of hydroxide, oxide or water for HSO₄⁻, and a proton, to give Hf(IV) with n × sulfate, at a net charge of +2", "Exchange of hydroxide, oxide or water for HSO₄⁻, and a proton, to give Hf(IV) with 1 × sulfate, at a net charge of q"], "method": {"solvent": "There are two models of the water, both inside a continuum. The fuller one gives each solute 12 explicit outer waters, beyond any that are bound to its centre. The other has no outer waters. The continuum has no hydrogen bonds, and hydrates small or highly charged ions too weakly, so without outer waters a reaction that neutralises charge is often too favourable by many powers of ten.", "structures": "The learned potential OrbMol-v2, with a cheap continuum and corrections from DFT, searched the number of bound waters, the donors, the protons' places, the shape and the conformation. The lowest forms were then relaxed in B3LYP-D4 by PySCF, in C-PCM water with SMD's radii, with def2-SVP on H to F, def2-TZVP on heavier atoms (less the main groups' f functions), and diffuse functions on N, chalcogens and halogens. They were ranked by their free energy in ωB97M-V, the main method, less 8 kJ/mol for each bound water, which is our estimate of its gain from outer waters. The lowest was given outer waters, as were any close second and any likely form with one or two more bound waters, which may last only among outer ones. The lowest of those was then taken, by that method and the potential's vibrations, or by DFT's own where those were in doubt. It's used in every method. The model with no outer waters uses the form from which that cluster was begun, which needn't be its own lowest. Except under its clusters, a species is described below as it is with no outer waters.", "outer_waters": "The learned potential searched about 250 arrangements of the outer waters on that form, and B3LYP-D4 relaxed the whole of the likeliest cluster in which the solute keeps its protons and ligands. Its vibrations are from one-sided differences of DFT's forces, less the potential's estimate of their anharmonic error. A solute X has the chemical potential of X(H₂O)₁₂, less that of (H₂O)₁₂ at a twelfth of the liquid's concentration. One minimum so stands for the liquid's many arrangements. Bound waters may come off as it relaxes, which leaves more than 12 outer ones, and those further ones are subtracted at water's own chemical potential. The solute's conformation isn't searched again among the waters, so it may keep an inner hydrogen bond that they would really open. A free ligand, or an ion with only water's ligands, usually has the mean of two or three independent searches. Any CCSD(T) value with outer waters is ωB97M-V's, plus what CCSD(T) changes in the reaction without them, in which each proton is for this counted as H₃O⁺ less H₂O. There is none if a species has another form among the waters.", "free_energies": "All methods share the terms for nuclear motion: a rigid rotor with B3LYP-D4's unscaled harmonic vibrations, from differences of its forces, with Grimme's free-rotor entropy for modes under about 100 cm⁻¹. Small imaginary wavenumbers, which waters' nearly free turns often give, count as real. The terms include the spin's multiplicity and the symmetry number, which for a complex and its clusters is that of its donors on the nearest ideal polyhedron, halved if it's chiral and its ligand isn't. A linear complex has the whole molecule's, if that is larger. Other forms, conformers and orbital degeneracy aren't counted. Solutes are at 1 mol/L, and water is the pure liquid.", "stand_ins": "So it searched again, with a closed-shell element standing in for the centre, for the outer waters of [Hf(OH)₂(H₂O)₆]²⁺, and for the outer waters of [Hf(SO₄)(H₂O)₇]²⁺. DFT relaxed both results with the real element, and the second was taken if it was clearly lower or a new form.", "energies": "Final energies are single points by PySCF, in the def2-TZVPD basis with density fitting, in SMD's continuum of water at 25 °C, with SMD18's radii for Br and I and at least 2 Å for each metal. Elements past Kr have def2's scalar-relativistic core potentials, and there is no other relativity, no spin–orbit coupling and no counterpoise correction. The second continuum is C-PCM, with 1.2 times the van der Waals radii (1.32 Å for H, and at least 2.4 Å for metals) and no surface tensions. The values in a vacuum are on the same structures. There most ions with two or more negative charges don't bind their last electrons, which only the basis holds in. CCSD(T) is a composite estimate of its basis limit in a vacuum, with ωB97M-V's solvation energy added: Hartree–Fock in quadruple zeta, MP2's correlation extrapolated from triple and quadruple zeta (both by PySCF), and Psi4's DLPNO-CCSD(T) less its local MP2 in triple zeta, with its normal cut-offs, but for a tight one on pairs and looser ones on triples. The bases are jun-cc-pV(n+d)Z for H, B to F and Al to Cl, cc-pwCVnZ for the d block, and aug-cc-pwCVnZ less its highest diffuse shell for the heavier p block, with core potentials from Cu on. The d block's outer cores and the heavier p block's d shells are correlated, and other cores are frozen. On 14 small reactions of ours, the local approximation was 0.014 eV (0.6% of their mean size) from canonical CCSD(T) on average, and at most 0.04 eV (3%), and bound every complex a little too weakly.", "water": "With outer waters, a water molecule's chemical potential is the step from (H₂O)₁₂ to (H₂O)₁₃, by the means of about 16 searches of each. Without them, it's that of one molecule in the continuum, at 55.34 mol/L.", "protons": "With outer waters, the proton's chemical potential is calculated, as the step from (H₂O)₁₂ to H⁺(H₂O)₁₂. Without them it isn't calculated: its hydration free energy is −1112.5 kJ/mol, which Tissandier and colleagues derived from measurements (as given by Kelly, Cramer and Truhlar, J. Phys. Chem. B 111, 408).", "properties": "Charges, spins and Wiberg's bond orders are of ωB97M-V's orbitals in SMD, in intrinsic atomic orbitals that are built on the free atoms' Hartree–Fock orbitals. The frontier levels are that calculation's too, where the lowest empty one is often a diffuse state, and the dipole is about the centre of mass.", "tests": "Of 464 species that were searched again with twice the starts, 13 came out over 14 kJ/mol lower with outer waters, which is 2.5 powers of ten in a constant, and 13 as much higher. The largest fall was 25 kJ/mol. Of 925 searches of outer waters on ions that had several, 1 ended over 25 kJ/mol above their middle one, or the lower of two. Such a stray is left out, but wouldn't be noticed in a complex with a ligand, which nearly always has only one. In 189 reactions with no outer waters, ωB97M-V/def2-QZVPPD was 2.9 kJ/mol from the main method on average (4.2% of their free energies' mean size). In 189 reactions with no outer waters, ωB97M-V by Psi4 was 0.9 kJ/mol from the main method on average (1.3% of their free energies' mean size).", "runs": "The runs below include those on rival forms, whose warnings needn't apply to the forms that are used."}, "results": [{"model": "with 12 outer waters", "equation": "[Hf(OH)₂(H₂O)₆]²⁺ + HSO₄⁻ + H⁺ ⇌ [Hf(SO₄)(H₂O)₇]²⁺ + H₂O", "known_error": "We found too few measured constants of this sort to check it. As a rough guide, this is the check of our binding constants. Against 553 binding constants that were measured, or follow from measured constants, ωB97M-V's values with 12 outer waters were 2.5 powers of ten off on average (50% of their mean size), with a mean error of +1.8.", "scatter": "Independent searches of one solute's outer waters scatter by about 6 kJ/mol, which here is a standard deviation of about 1.4 in the value.", "log₁₀ K of exchange": {"ωB97M-V": 9.3, "PBE0-D3(BJ)": 8.1, "r²SCAN-D4": 6.6, "CCSD(T)": 9.1}, "agreement": "The 4 methods agree in sign, and span 2.7, or 29% of ωB97M-V's value. They share the structures and the model of the water, whose errors aren't in that spread."}, {"model": "with no outer waters", "equation": "[Hf(OH)₂(H₂O)₆]²⁺ + HSO₄⁻ + H⁺ ⇌ [Hf(SO₄)(H₂O)₇]²⁺ + H₂O", "known_error": "We found too few measured constants of this sort to check it. As a rough guide, this is the check of our binding constants. Against 553 binding constants that were measured, or follow from measured constants, ωB97M-V's values with no outer waters were 9.3 powers of ten off on average (185% of their mean size), with a mean error of +9.3.", "log₁₀ K of exchange": {"ωB97M-V": 2.9, "PBE0-D3(BJ)": 6.1, "r²SCAN-D4": 4.1, "LC-ωPBE-D3(BJ)": 6.8, "CCSD(T)": 4.4}, "agreement": "The 5 methods agree in sign, and span 3.9, or 134% of ωB97M-V's value. They share the structures and the model of the water, whose errors aren't in that spread.", "in_another_continuum": {"ωB97M-V in C-PCM": -1.3}}], "free_energy's_parts_kJ_per_mol": {"ωB97M-V energy in a vacuum": -1193.8, "ωB97M-V SMD solvation": -13.8, "the protons' cited hydration": 1112.5, "B3LYP-D4 nuclear motion, with spin and symmetry": 78.4, "total with no outer waters": -16.7, "ωB97M-V change to the model with outer waters": -36.2, "total with 12 outer waters": -52.8}, "second_search": {"about": "The species were searched again, with twice the starts and other random numbers, and their outer waters once more. The record's other values are the first search's.", "equation": "[Hf(OH)₂(H₂O)₅]²⁺ + HSO₄⁻ + H⁺ ⇌ [Hf(SO₄)(H₂O)₇]²⁺", "ωB97M-V's log₁₀ K of exchange": {"with 12 outer waters": 9.6, "with no outer waters": 1.7}, "ωB97M-V_free_energy_above_the_first_search's_form_with_no_outer_waters_kJ_per_mol": {"[Hf(OH)₂(H₂O)₆]²⁺": -6.1, "HSO₄⁻": 0.0, "[Hf(SO₄)(H₂O)₇]²⁺": 1.1}}, "species": [{"species": "[Hf(OH)₂(H₂O)₆]²⁺", "spin": "singlet", "coordination_number": 8, "shape": "dodecahedral", "bonds_to_the_centre": [{"donor": "OH", "B3LYP-D4_lengths_Å": [2.014, 2.015], "ωB97M-V_bond_orders": [0.83, 0.83]}, {"donor": "H₂O", "B3LYP-D4_lengths_Å": [2.299, 2.301, 2.313, 2.314, 2.368, 2.37], "ωB97M-V_bond_orders": [0.34, 0.34, 0.34, 0.34, 0.3, 0.3]}], "ωB97M-V_charges_e": {"Hf": 1.75, "H₂O, on average": 0.2, "OH, on average": -0.47}, "most_positive_proton": {"on": "O", "ωB97M-V_charge_e": 0.444, "B3LYP-D4_bond_length_Å": 0.971}, "ωB97M-V_levels_eV": {"highest filled": -10.858, "lowest empty": 0.367}, "ωB97M-V_dipole_D": 13.22, "ωB97M-V_SMD_solvation_energy_kJ_per_mol": -984.5, "CCSD_T1_diagnostic": 0.013, "B3LYP-D4_zero_point_energy_kJ_per_mol": 460.3, "symmetry_number": 1.0, "searched": {"relaxations by the learned potential": 264, "constitutions ranked by DFT": 10, "forms that DFT began to relax": 6}, "other_forms": [{"form": "[Hf(OH)₂(H₂O)₅]²⁺", "spin": "singlet", "shape": "pentagonal bipyramidal", "donors": {"H₂O": 5, "OH": 2}, "free_energy_above_it_with_no_outer_waters_kJ_per_mol": {"ωB97M-V": -10.1, "PBE0-D3(BJ)": -17.0, "r²SCAN-D4": -9.5, "LC-ωPBE-D3(BJ)": -16.7}}, {"form": "[Hf(OH)₂(H₂O)₄]²⁺", "spin": "singlet", "shape": "octahedral", "donors": {"OH": 2, "H₂O": 4}, "free_energy_above_it_with_no_outer_waters_kJ_per_mol": {"ωB97M-V": -8.2, "PBE0-D3(BJ)": -18.9, "r²SCAN-D4": -3.6, "LC-ωPBE-D3(BJ)": -21.2}}], "forms_compared_with_outer_waters": {"about": "Each is from its own search, and as DFT left it. Their free energies are by ωB97M-V and the learned potential's vibrations, and are unsure by about 10 kJ/mol. ", "forms": [{"form": "[Hf(OH)₂(H₂O)₆]²⁺", "spin": "singlet", "shape": "dodecahedral", "donors": {"H₂O": 6, "OH": 2}, "free_energy_kJ_per_mol": 0}, {"form": "[Hf(OH)₂(H₂O)₅]²⁺", "spin": "singlet", "shape": "capped trigonal prismatic", "donors": {"H₂O": 5, "OH": 2}, "free_energy_kJ_per_mol": 2}]}, "its_clusters_with_outer_waters": [{"hydrogen_bonds_given_to_the_outer_waters": 8, "hydrogen_bonds_taken_from_them": 2, "ωB97M-V_charge_on_them_e": 0.48, "B3LYP-D4_bonds_to_the_centre_Å": {"OH": [2.056, 2.064], "H₂O": [2.227, 2.276, 2.305, 2.316, 2.347, 2.364]}, "ωB97M-V_chemical_potential_less_that_with_no_outer_waters_kJ_per_mol": -42.9}, {"hydrogen_bonds_given_to_the_outer_waters": 10, "hydrogen_bonds_taken_from_them": 3, "ωB97M-V_charge_on_them_e": 0.54, "B3LYP-D4_bonds_to_the_centre_Å": {"OH": [2.065, 2.069], "H₂O": [2.242, 2.246, 2.3, 2.319, 2.34, 2.371]}, "ωB97M-V_chemical_potential_less_that_with_no_outer_waters_kJ_per_mol": -46.0}]}, {"species": "HSO₄⁻", "spin": "singlet", "the_ligands'_movable_protons_are_on": {"sulfuryl O": 1}, "most_positive_proton": {"on": "O", "ωB97M-V_charge_e": 0.426, "B3LYP-D4_bond_length_Å": 0.975}, "ωB97M-V_most_negative_donor's_charge_e": -1.05, "ωB97M-V_levels_eV": {"highest filled": -10.128, "lowest empty": 0.955}, "ωB97M-V_dipole_D": 4.09, "ωB97M-V_SMD_solvation_energy_kJ_per_mol": -285.1, "CCSD_T1_diagnostic": 0.0152, "B3LYP-D4_zero_point_energy_kJ_per_mol": 70.0, "symmetry_number": 1, "searched": {"relaxations by the learned potential": 176, "constitutions ranked by DFT": 1, "forms that DFT began to relax": 2}, "its_clusters_with_outer_waters": [{"hydrogen_bonds_given_to_the_outer_waters": 1, "hydrogen_bonds_taken_from_them": 7, "ωB97M-V_charge_on_them_e": -0.15, "ωB97M-V_chemical_potential_less_that_with_no_outer_waters_kJ_per_mol": 0.4}, {"hydrogen_bonds_given_to_the_outer_waters": 1, "hydrogen_bonds_taken_from_them": 5, "ωB97M-V_charge_on_them_e": -0.09, "ωB97M-V_chemical_potential_less_that_with_no_outer_waters_kJ_per_mol": -2.5}, {"hydrogen_bonds_given_to_the_outer_waters": 1, "hydrogen_bonds_taken_from_them": 6, "ωB97M-V_charge_on_them_e": -0.1, "ωB97M-V_chemical_potential_less_that_with_no_outer_waters_kJ_per_mol": -0.9}]}, {"species": "[Hf(SO₄)(H₂O)₇]²⁺", "spin": "singlet", "coordination_number": 8, "shape": "square antiprismatic", "bonds_to_the_centre": [{"donor": "sulfuryl O of SO₄", "B3LYP-D4_lengths_Å": [2.072], "ωB97M-V_bond_orders": [0.67]}, {"donor": "H₂O", "B3LYP-D4_lengths_Å": [2.214, 2.24, 2.245, 2.246, 2.255, 2.26, 2.277], "ωB97M-V_bond_orders": [0.44, 0.4, 0.41, 0.4, 0.39, 0.39, 0.37]}], "ωB97M-V_charges_e": {"Hf": 1.84, "SO₄": -1.37, "H₂O, on average": 0.22}, "most_positive_proton": {"on": "O", "ωB97M-V_charge_e": 0.453, "B3LYP-D4_bond_length_Å": 0.972}, "ωB97M-V_levels_eV": {"highest filled": -10.468, "lowest empty": 0.293}, "ωB97M-V_dipole_D": 35.41, "ωB97M-V_SMD_solvation_energy_kJ_per_mol": -1252.6, "CCSD_T1_diagnostic": 0.0153, "B3LYP-D4_zero_point_energy_kJ_per_mol": 507.2, "symmetry_number": 1, "searched": {"relaxations by the learned potential": 440, "constitutions ranked by DFT": 39, "forms that DFT began to relax": 12}, "other_forms": [{"form": "[Hf(SO₄)(H₂O)₆]²⁺", "spin": "singlet", "shape": "dodecahedral", "donors": {"sulfuryl O of SO₄": 2, "H₂O": 6}, "free_energy_above_it_with_no_outer_waters_kJ_per_mol": {"ωB97M-V": -13.7, "PBE0-D3(BJ)": -11.0, "r²SCAN-D4": -9.8, "LC-ωPBE-D3(BJ)": -14.8}}, {"form": "[Hf(HSO₄)(OH)(H₂O)₆]²⁺", "spin": "singlet", "shape": "square antiprismatic", "donors": {"sulfuryl O of HSO₄": 1, "H₂O": 6, "OH": 1}, "the_ligands'_movable_protons_are_on": {"sulfuryl O": 1}, "free_energy_above_it_with_no_outer_waters_kJ_per_mol": {"ωB97M-V": 12.1, "PBE0-D3(BJ)": 12.1, "r²SCAN-D4": 9.4, "LC-ωPBE-D3(BJ)": 13.7}}], "B3LYP-D4_harmonic_wavenumbers_cm⁻¹": "45 54 62 103 127 140 154 163 172 180 183 191 196 205 209 221 226 236 250 254 272 278 291 300 306 320 325 332 354 360 366 382 389 415 422 429 454 460 571 581 616 633 636 650 663 684 688 709 870 891 911 1004 1097 1202 1561 1576 1583 1583 1589 1597 1616 3109 3140 3723 3724 3726 3730 3734 3765 3778 3801 3802 3803 3804 3814", "B3LYP-D4_atoms_Å": "Hf 0.000 0.000 0.000; O -1.898 0.766 -0.322; S -2.947 1.674 0.380; O -4.123 1.724 -0.465; O -3.200 1.044 1.691; O -2.286 2.986 0.536; O -1.251 -1.878 0.129; O 1.335 -1.757 -0.562; O 0.194 2.145 0.514; O 1.694 0.870 -1.207; O -0.811 0.012 2.093; O -0.440 -0.368 -2.171; O 1.689 -0.125 1.466; H 0.234 -0.705 -2.787; H -0.846 -2.711 0.423; H 2.092 1.715 -0.940; H 1.032 -2.411 -1.215; H -0.742 -0.812 2.604; H 1.615 0.327 2.324; H -0.660 2.663 0.597; H -1.763 0.318 2.145; H 1.799 -2.249 0.137; H -2.117 -1.817 0.567; H 0.807 2.436 1.209; H 2.411 0.291 -1.518; H 2.608 -0.026 1.163; H -1.280 -0.800 -2.400", "forms_compared_with_outer_waters": {"about": "Each is from its own search, and as DFT left it. Their free energies are by ωB97M-V and the learned potential's vibrations, and are unsure by about 10 kJ/mol. ", "forms": [{"form": "[Hf(SO₄)(H₂O)₇]²⁺", "spin": "singlet", "shape": "square antiprismatic", "donors": {"sulfuryl O of SO₄": 1, "H₂O": 7}, "free_energy_kJ_per_mol": 0}, {"form": "[Hf(SO₄)(H₂O)₆]²⁺", "spin": "singlet", "shape": "dodecahedral", "donors": {"sulfuryl O of SO₄": 2, "H₂O": 6}, "free_energy_kJ_per_mol": 3}]}, "its_clusters_with_outer_waters": [{"hydrogen_bonds_given_to_the_outer_waters": 11, "hydrogen_bonds_taken_from_them": 3, "ωB97M-V_charge_on_them_e": 0.79, "B3LYP-D4_bonds_to_the_centre_Å": {"sulfuryl O of SO₄": [2.131], "H₂O": [2.192, 2.198, 2.233, 2.24, 2.251, 2.262, 2.269]}, "ωB97M-V_chemical_potential_less_that_with_no_outer_waters_kJ_per_mol": -83.6}], "the_first_cluster's_B3LYP-D4_atoms_Å": "Hf 0.000 0.000 0.000; O -1.848 1.043 0.194; S -2.696 1.785 1.229; O -3.947 2.170 0.572; O -2.935 0.828 2.337; O -1.918 2.947 1.684; O -1.479 -1.613 -0.209; O 1.055 -1.720 -1.023; O 0.477 1.862 1.137; O 1.624 1.075 -1.130; O -0.592 -0.525 2.127; O -0.696 0.327 -2.052; O 1.792 -0.600 1.203; H -0.106 0.099 -2.826; H -1.326 -2.549 -0.502; H 2.206 1.670 -0.594; H 0.632 -2.117 -1.829; H -0.605 -1.504 2.328; H 1.745 -0.369 2.143; H -0.230 2.499 1.399; H -1.474 -0.163 2.388; H 1.199 -2.494 -0.406; H -2.352 -1.585 0.267; H 1.374 2.261 1.180; H 2.234 0.537 -1.687; H 2.734 -0.436 0.902; H -1.622 0.028 -2.298; O 1.154 -3.853 0.563; H 1.957 -4.328 0.822; H 0.663 -3.645 1.396; O -4.987 0.043 -0.870; H -4.735 0.874 -0.404; H -5.921 0.142 -1.111; O -1.255 -4.224 -0.811; H -1.906 -4.406 -0.098; H -0.379 -4.362 -0.391; O -3.838 -1.563 1.067; H -4.412 -1.154 0.379; H -3.656 -0.836 1.698; O 0.747 -0.484 -4.132; H 0.478 -1.413 -3.991; H 1.680 -0.456 -3.866; O -3.110 -0.428 -2.827; H -3.112 -1.386 -2.973; H -3.811 -0.271 -2.148; O -0.555 -3.155 2.576; H -0.436 -3.427 3.499; H -1.407 -3.564 2.276; O -2.865 -4.111 1.470; H -3.453 -4.739 1.916; H -3.378 -3.277 1.368; O 4.256 -0.057 0.392; H 4.991 -0.564 0.771; H 4.200 -0.310 -0.560; O -0.084 -3.041 -3.117; H 0.509 -3.739 -3.438; H -0.718 -3.501 -2.531; O 3.098 2.433 0.684; H 3.603 3.236 0.489; H 3.741 1.691 0.725; O 3.424 -0.702 -2.143; H 3.855 -0.991 -2.962; H 2.774 -1.392 -1.902"}], "run_times": ["a search by a learned potential (OrbMol-v2, with a cheap continuum), with single points by B3LYP-D4 in C-PCM water in PySCF, 3 runs (3 to 23 atoms): 18 to 233 s each on 8 vCPUs (AMD EPYC).", "relaxation of the likeliest forms by B3LYP-D4 in C-PCM water, in PySCF, 3 runs (17 to 26 atoms): 293 to 755 s each on 8 vCPUs (AMD EPYC, Intel Xeon).", "a search by a learned potential (OrbMol-v2, with a cheap continuum), with single points and forces by B3LYP-D4 in C-PCM water in PySCF (26 atoms): 287 s on 8 vCPUs (AMD EPYC).", "relaxation of the likeliest forms by B3LYP-D4 in C-PCM water, in PySCF, 3 runs (3 to 6 atoms): 17 to 54 s each on 4 vCPUs (AMD EPYC).", "vibrations by B3LYP-D4 in C-PCM water, in PySCF, 3 runs (3 to 6 atoms): 5 to 44 s each on 4 vCPUs (AMD EPYC).", "def2-TZVPD single points in PySCF, in four functionals in SMD water, and in ωB97M-V also in C-PCM and a vacuum, 15 runs (3 to 24 atoms): 11 to 1,149 s each on 4 vCPUs (AMD EPYC, Intel Xeon).", "vibrations by B3LYP-D4 in C-PCM water, in PySCF, 13 runs (17 to 27 atoms): 217 to 1,706 s each on 16 vCPUs (AMD EPYC, Intel Xeon).", "a search of outer waters by a learned potential (OrbMol-v2, with a cheap continuum), 14 runs (42 to 63 atoms): 442 to 1,960 s each on 32 vCPUs (AMD EPYC, Intel Xeon).", "relaxation with outer waters by B3LYP-D4 in C-PCM water, in PySCF, 16 runs (42 to 59 atoms): 547 to 1,274 s each on 16 vCPUs (AMD EPYC, Intel Xeon).", "a search of outer waters by a learned potential (OrbMol-v2, with a cheap continuum), with a closed-shell stand-in for the centre, 10 runs (56 to 63 atoms): 1,150 to 2,651 s each on 32 vCPUs (AMD EPYC, Intel Xeon).", "def2-TZVPD single points in PySCF, in three functionals in SMD water, 7 runs (42 to 56 atoms): 428 to 1,495 s each on 16 vCPUs (AMD EPYC, Intel Xeon).", "def2-TZVPD single points in PySCF, in three functionals in SMD water, 7 runs (59 to 63 atoms): 802 to 1,282 s each on 32 vCPUs (AMD EPYC, Intel Xeon).", "vibrations with outer waters by B3LYP-D4 in C-PCM water, in PySCF, 20 runs (42 to 63 atoms): 1,261 to 4,210 s each on 32 vCPUs (AMD EPYC, Intel Xeon).", "a search by a learned potential (OrbMol-v2, with a cheap continuum), with single points and forces by B3LYP-D4 in C-PCM water in PySCF, 5 runs (23 to 30 atoms): 324 to 1,056 s each on 16 vCPUs (AMD EPYC).", "relaxation of the likeliest forms by B3LYP-D4 in C-PCM water, in PySCF, 3 runs (27 atoms): 705 to 1,957 s each on 16 vCPUs (AMD EPYC).", "def2-TZVPD single points in PySCF, in four functionals in SMD water, and in ωB97M-V also in C-PCM and a vacuum, 5 runs (27 atoms): 663 to 773 s each on 8 vCPUs (AMD EPYC, Intel Xeon).", "relaxation with outer waters by B3LYP-D4 in C-PCM water, in PySCF, 8 runs (60 to 63 atoms): 1,001 to 1,301 s each on 32 vCPUs (AMD EPYC, Intel Xeon).", "a search by a learned potential (OrbMol-v2, with a cheap continuum), with single points by B3LYP-D4 in C-PCM water in PySCF, 2 runs (6 to 26 atoms): 53 to 244 s each on 16 vCPUs (AMD EPYC)."]}